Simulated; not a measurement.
{"formula": "Hf2InC", "space_group": "P6_3/mmc", "property": "dilute substitutional solute", "of": {"solute": "Ba"}, "method": {"name": "r²SCAN supercell, relaxed in a fixed cell and corrected for its strain", "program": "dft", "known_error": "In pure non-magnetic metals, plain r²SCAN missed 22 measured heats of solution by 0.13 eV on average and up to 0.5, 32 changes of volume by 0.6 Å³ and up to 3.8, with transition metals' the worst, and 18 bindings with a vacancy by 0.07 eV and up to 0.2, and all three heats at saturation were 0.3 to 0.7 eV too high; no compound was checked."}, "notes": ["One atom of Ba took the place of one of In or Hf or C in a supercell of 72 atoms that repeats every 9.9 Å, and the atoms were relaxed in the fixed cell. Each of three unlike sites was calculated.", "The values leave out spin–orbit coupling."], "structure": {"cell": {"a": 3.314, "c": 14.784}, "sites": [["Hf", "4f", "1/3", "2/3", 0.5824], ["In", "2c", "1/3", "2/3", 0.25], ["C", "2a", 0, 0, 0]], "relaxed_in": "r²SCAN", "starting_structure": "a calculated one from the Materials Project"}, "values": {"replaces": "In", "heat_of_solution_from_its_element_eV": 2.1, "chemical_potential_of_the_replaced_atom_for_that_heat_from_its_element_eV": -0.94, "heat_of_solution_at_saturation_eV": 2.32, "change_of_volume_Å3_per_solute_atom": 9.9}, "ground_state": {"method": "r²SCAN", "program": "dft", "energy_above_hull_meV_per_atom": 0, "magnetic_order": "none"}, "notes_on_the_results": {"notes": ["Its heat of solution on In is 2.10 eV, counted from bcc Ba (space group Im-3m). That is for the growth of the host that favours the solute most, with a chemical potential, counted from the element at 0 K, of −0.94 eV for In, in equilibrium with elemental Hf and solid Hf₅In₂C₃ (structure by analogy). The heat would be 3.82 eV on Hf and 9.90 eV on C, in the growth that favours each. So those differences needn't be site preferences. The Ba prefers the site of In to that of Hf by 2.67 eV where the host is grown poorest in In, the site of In to that of Hf by 0.78 eV where it is poorest in Hf, and the site of In to that of Hf by 2.14 eV where it is poorest in C. At saturation the heat on In is 2.32 eV, with chemical potentials, counted from the elements at 0 K, of −0.21 eV for Ba and −0.94 eV for In, in equilibrium with elemental Hf, solid Hf₅In₂C₃ (structure by analogy) and solid BaIn from the Materials Project. That heat depends on how stable solid Hf₅In₂C₃ really is, for which only a predicted structure was used. The higher the heat at saturation, the less dissolves.", "With the Ba on In, relaxing moves the nearest atoms: 6 Hf by 0.07 Å outwards; 6 In by 0.11 Å outwards. The Ba stays on the site, and as nearest neighbours has 6 Hf at 3.20 Å and 6 In at 3.42 Å. By the cell's stress and the host's bulk modulus, each atom of Ba would swell the crystal by 9.9 Å³, or 56% of a mean atom's volume. For the fixed cell's strain, 0.02 eV has been taken off its energy there. This state has no moments, and no run started with one on the solute.", "On Hf the Ba would change the volume by +18.8 Å³, ends 0.62 Å off the site, and has 3 C at 2.77 Å and 3 In at 3.12 Å. On C it would change the volume by +20.9 Å³, and has 6 Hf at 2.63 Å.", "No site between the atoms was calculated. Each cell was relaxed again after the Ba had been pushed 0.3 Å off its place, so that no symmetry could hold it. That gained no more than 0.02 eV. A lower form may still have been missed. Zero-point motion and the entropy of vibrations are left out."]}, "run_times": {"this_property": ["Choice of a supercell: 3 s on 16 vCPUs (AMD EPYC).", "r²SCAN single point, 3 runs (8 atoms, 1,296 k-points): 21 to 22 s each on 4 vCPUs, summing to 65 s.", "r²SCAN single point, 3 runs (72 atoms, 144 k-points): 1.9 to 3.3 min each on 16 vCPUs (AMD EPYC), summing to 7.9 min.", "r²SCAN relaxation in a fixed cell, 9 runs (72 atoms, 18 k-points): from 43 s (4 steps) to 3.4 min (6 steps) on 16 vCPUs (AMD EPYC), summing to 16 min.", "Together these used 6.5 vCPU-hours.", "Its runs, timed or not, include those on the perfect crystal, but not any shared ones behind its elements' energies and its competing phases."]}}